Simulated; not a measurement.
{"formula": "Ba2AuSb", "space_group": "Fm-3m", "property": "lattice thermal conductivity", "of": {"temperature_K": 300}, "method": {"name": "the phonons' Boltzmann equation with three-phonon, four-phonon and isotope scattering, and wave-like tunnelling between branches, on forces from r²SCAN+rVV10", "program": "The DFT code, phono3py 4.13 and FourPhonon 1.3, with our own scripts for the force constants", "known_error": "In our test of r²SCAN near 300 K on 7 crystals with such strongly damped phonons, it was typically a factor of 1.4 from the measured value, and mostly too low."}, "notes": ["The crystal is taken as perfectly ordered, and any mixing of its elements on one kind of site, as in a solid solution, would usually lower the conductivity, and greatly if their masses differ widely.", "The conductivity is a mean over directions, for the perfect lattice as it is at 0 K, whether or not that survives to this temperature.", "The force constants were fitted to the forces in 72 randomly displaced supercells, with Born charges found by perturbation theory with r²SCAN.", "The strongest bonds set the cubic forces' share, which says little of a loosely held atom.", "The carriers' medians are weighted by the heat that each mode carries, and that of the free path needn't be the product of the other two. These medians follow whichever modes still carry the heat, so more scattering can raise them.", "Branches are counted from the lowest at each wavevector.", "The phonons' mesh has 3,375 wavevectors, and a listed mode's share of the heat is that of all its equivalent wavevectors together. The modes nearest Γ also stand for the longer waves that the mesh misses, so their shares, and those of the lowest frequencies, depend on the mesh. The four-phonon rates are sampled at random, so the lifetime and share of a mode that is scattered mostly that way can be far off.", "Tunnelling between branches is in the conductivity, and is left out of the shares of the heat and of the medians.", "Wavevectors q are in the reciprocal axes of the conventional cell.", "The values leave out spin–orbit coupling.", "The remaining notes are on the crystal's structure and ground state.", "Without spin–orbit coupling, a narrow gap in r²SCAN+rVV10 of a compound of Sb, Te, Hg or Tl can be too wide as well as too narrow."], "caution": "Some of these results are doubtful; see the notes after them.", "structure": {"cell": {"a": 8.199}, "sites": [["Ba", "8c", 0.25, 0.25, 0.25], ["Au", "4a", 0, 0, 0], ["Sb", "4b", 0.5, 0.5, 0.5]], "relaxed_in": "r²SCAN+rVV10", "starting_structure": "a calculated one from the Open Quantum Materials Database"}, "values": {"conductivity_W_per_m_K": 0.62, "isotopically_pure_conductivity_W_per_m_K": 0.62, "conductivity_in_100_nm_grains_W_per_m_K": 0.52, "frequency_below_which_heat_is_carried_in_100_nm_grains_cm-1": {"50%": 59, "90%": 105}, "percent_of_heat_by_the_lowest_three_branches_in_100_nm_grains": 35, "lattice_thermal_diffusivity_mm2_per_s": 0.52, "isochoric_heat_capacity_MJ_per_m3_K": 1.19, "heat_carriers": {"median_free_path_nm": 3.0, "median_speed_km_per_s": 1.4, "median_lifetime_ps": 2.4, "percent_of_heat_capacity_that_carries_half_the_heat": 3.6}, "frequency_below_which_heat_is_carried_cm-1": {"50%": 49, "90%": 96}, "percent_of_heat_by_frequency_cm-1": {"0 to 20": 32, "20 to 40": 13, "40 to 60": 15, "60 to 80": 21, "80 to 100": 9, "100 to 120": 9, "over 120": 1}, "percent_of_heat_by_branch": {"1": 16, "2": 19, "3": 10, "4": 4, "5": 3, "6": 13, "7 to 12": 35}, "modes_that_carry_the_most_heat": [{"branch": 2, "at": "q = (1/15, 1/15, 1/15)", "equivalent_wavevectors": 8, "frequency_cm-1": 8, "speed_km_per_s": 1.7, "lifetime_ps": 100, "percent_of_heat": 6.8}, {"branch": 1, "at": "q = (1/15, 1/15, 1/15)", "equivalent_wavevectors": 8, "frequency_cm-1": 8, "speed_km_per_s": 1.7, "lifetime_ps": 100, "percent_of_heat": 6.8}, {"branch": 2, "at": "q = (2/15, 2/15, 0)", "equivalent_wavevectors": 12, "frequency_cm-1": 13, "speed_km_per_s": 1.6, "lifetime_ps": 53, "percent_of_heat": 3.7}, {"branch": 3, "at": "q = (1/15, 1/15, 1/15)", "equivalent_wavevectors": 8, "frequency_cm-1": 13, "speed_km_per_s": 2.7, "lifetime_ps": 19, "percent_of_heat": 3.3}, {"branch": 3, "at": "q = (2/15, 0, 0)", "equivalent_wavevectors": 6, "frequency_cm-1": 16, "speed_km_per_s": 2.8, "lifetime_ps": 20, "percent_of_heat": 2.7}, {"branch": 3, "at": "q = (1/5, 1/15, 1/15)", "equivalent_wavevectors": 24, "frequency_cm-1": 24, "speed_km_per_s": 2.1, "lifetime_ps": 6.1, "percent_of_heat": 1.4}, {"branch": 1, "at": "q = (2/15, 0, 0)", "equivalent_wavevectors": 6, "frequency_cm-1": 8, "speed_km_per_s": 1.5, "lifetime_ps": 31, "percent_of_heat": 1.2}, {"branch": 2, "at": "q = (2/15, 0, 0)", "equivalent_wavevectors": 6, "frequency_cm-1": 8, "speed_km_per_s": 1.5, "lifetime_ps": 31, "percent_of_heat": 1.2}], "heat_capacity_weighted_anharmonic_linewidth_percent_of_frequency": 7.3, "that_linewidth_without_four_phonon_scattering_percent": 4.4, "cubic_forces_at_classical_thermal_displacements_percent_of_harmonic": 23, "four_phonon_percent_of_heat_carrying_phonons_scattering": 18, "tunnelling_percent_of_conductivity": 14}, "ground_state": {"method": "r²SCAN+rVV10", "program": "dft", "energy_above_hull_meV_per_atom": 13, "magnetic_order": "none"}, "notes_on_the_results": {"notes": ["The conductivity would be 22% higher without four-phonon scattering, and 1% lower in the relaxation-time approximation.", "Our own correction for the longest sound waves, which phono3py's mesh samples poorly, gives 9% of the conductivity.", "The grains' walls are taken to scatter every phonon. The conductivity in grains includes 0.08 W/(m K) of tunnelling, which was calculated again with the walls' scattering added to the modes' widths.", "Tunnelling isn't calculated again for the mean values without four-phonon scattering and with one isotope of each element, but is held at 0.08 W/(m K).", "By the fitted force constants, the lowest optical mode at Γ is 42 cm⁻¹, with 67% of its kinetic energy on Au, 23% on Ba and 10% on Sb; and the lowest mode of the waves that double the cell, at L, is 32 cm⁻¹, moving the atoms mostly across the wavevector, with 97% of its kinetic energy on Au. Under 40 cm⁻¹ the fit can be off by tens of cm⁻¹, and can hide a weak instability. A mode can be low because its atoms are heavy, so these shares needn't show which atom is held most loosely.", "At 300 K its phonons are strongly damped. Heat then also shifts their frequencies, which is left out, and can change the value by a third or more.", "A separate calculation of its harmonic spectrum, by frozen waves, found no imaginary mode at its own wavevectors."]}, "run_times": {"this_property": ["Drawing of randomly displaced supercells: 1 s on 4 vCPUs (AMD EPYC).", "r²SCAN+rVV10 single point, 44 runs: from 9 s (32 atoms, 6 k-points) to 24 s (32 atoms, 24 k-points) on 16 vCPUs (AMD EPYC), summing to 9.0 min.", "r²SCAN+rVV10 single point, 32 runs: from 12 s (16 atoms, 2×2×2 k-mesh) to 31 s (24 atoms, 9 k-points) on 4 vCPUs (AMD EPYC), summing to 11 min.", "r²SCAN DFPT permittivity and Born charges with their ground state (4 atoms, 6×6×6 k-mesh, 12×12×12 k-mesh for the density and further k-points of its own for the field's response): 96 s on 4 vCPUs (AMD EPYC).", "phono3py and FourPhonon, phonon Boltzmann transport with three-phonon scattering and randomly sampled four-phonon processes, after a fit of force constants to given forces (4 atoms, 3,375 three-phonon q-points): 82 s on 16 vCPUs (Intel Xeon).", "Together these used 3.6 vCPU-hours."]}}